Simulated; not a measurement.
{"film": "amorphous In–Ga–Zn oxide (In:Ga:Zn = 1:2:1)", "defect": "an oxygen vacancy", "method": "Plane-wave PAW DFT in VASP 6.6.1, with the potentials In_d, Ga_d_GW, Zn, O and H, at 450 eV, in a periodic amorphous cell of about 72 metal atoms, made self-consistent at the one k-point (¼, ¼, ¼). Each run begins with a rough one in PBEsol, which in a charged cell gives a BRMIX warning, as it starts from neutral atoms. Every run is a single point at a structure that r²SCAN relaxed in our DFT code, in a cell that a learned potential had quenched. A defect's structure is a minimum from a search about one site. It needn't be the lowest there, nor its charge the stable one. The cell has one defect for about 100 O, and a uniform background cancels any charge. Its O are matched to the perfect film's by the least movement, which also names any vacant site, and a distance from the defect is from the nearest of that site and its H. r²SCAN and LAK are meta-GGAs, and HSE06 is a screened hybrid. A quadrupole coupling, as NMR sees it, is C_Q = eQV_zz/h, where V_zz is the largest principal value in size of the electric field gradient at the nucleus, with the atoms at rest and no spin. η is that tensor's asymmetry, from 0 to 1, and near 1 the sign of C_Q means little. Q is 2.85783 for ²H, −25.58 for ¹⁷O, 772 for ¹¹⁵In, 107 for ⁷¹Ga and 122 for ⁶⁷Zn, in mb (Pyykkö, Mol. Phys. 116, 1328, 2018), the last good to 8%. The cores are frozen, so their polarisation is left out. The atoms described are any H, any hydroxyl's O, the nearest metal to any H on metal and, where electrons are trapped, the nearby metal or pair of metals whose spheres gain most s electrons in r²SCAN. Beside an H, those must also match the metals that hold the electrons in our DFT code. If that leaves no O or no metal, the most changed one is added, which is that within 4 Å whose 1s level the defect moves most, up or down. In, Ga and Zn count as bonded to O within 2.65, 2.35 and 2.5 Å, and to H within 2.45, 2.2 and 2.25, and H to O within 1.3.", "film's_making": "The film is modelled by 8 cubic, periodic and stoichiometric cells of 171 atoms, with no surface and no hydrogen of their own. A learned potential cooled each from a melt, at 10 K/ps from 1,900 to 700 K, at no pressure. r²SCAN relaxed the cells to zero pressure, though a cube keeps a shear stress of about 1 GPa, and aged them: it put a vacancy (neutral, and +2) or a proton at each O, or a hydride beside each metal atom, relaxed, undid that and relaxed again, and kept any form that was over 0.04 eV lower with no O–O or metal–metal bond. A wider search can still find lower ones. A sputtered or ALD film isn't made so, and its structure may differ.", "known_errors": "Against PySCF's r²SCAN with all electrons in 11 small molecules, the gradients at In, Ga and Zn were on average 10 to 12% too small with the usual potentials, and 2 to 4% with semicore ones, which free the next s and p shells. With either they were about 4% too small at O, and 3% too large at H. In four cells of amorphous InGaZnO₄, semicore potentials raised In's by 10%, Ga's by 9% and Zn's by 4%. No value here is corrected for that. In five defects' cells with the usual potentials, a cutoff of 600 eV or four k-points moved an element's in r²SCAN by under 1% on average. No larger cell was tried, and no second code has repeated a film.", "lab_check": "Against seven measured couplings of Zn, Ga and O in crystalline oxides and hydroxides, r²SCAN's median miss was 20%, which misses our bar of 15%, LAK's 20% and HSE06's 18%. r²SCAN's were 20 to 26% too small at three Ga, 43% at the one Zn, and up to 17% too large at three O. With semicore potentials, which we tried afterwards, its median miss was 18%. We found none at In or H, or in a film.", "series": "Quadrupole couplings: oxygen vacancies in amorphous In–Ga–Zn oxide (In:Ga:Zn = 1:2:1)", "cell": {"name": "cell 6, site 119", "atoms_with_no_defect": "In18 Ga36 Zn18 O99", "side_Å": 13.02, "film's_density_g/cm³": 5.66}, "charge": "+2", "metals_about_the_vacant_site_in_the_perfect_film": "InGaZn2", "atoms_within_4_Å_of_the_defect_or_described_below,_by_their_numbers_in_this_cell,_xyz_in_Å": "the vacant site: 0.00 0.00 0.00; O 129: -0.51 -0.54 -2.40; Ga 25: -1.60 0.81 -1.80; O 142: 1.78 -1.89 0.22; In 3: 0.91 -1.84 -1.65; Zn 57: 1.07 2.37 -0.50; O 118: -2.53 0.86 -0.29; O 87: -0.44 2.28 -1.66; Zn 55: -1.98 -2.05 1.82; O 143: 0.48 3.15 1.15; O 78: -0.34 -3.38 -0.39; O 90: -0.23 -2.46 2.40; Ga 18: 0.82 -3.25 1.09; O 148: 2.88 1.97 -0.66; O 84: 2.13 -0.50 -2.81; O 169: -3.10 -2.04 0.39; Ga 45: 3.43 -1.40 0.96; Ga 53: -3.87 -0.40 0.03", "nuclei": [{"nucleus": "¹⁷O of atom 87", "is": "the most changed O within 4 Å", "neighbours_(and_how_many_O_each_metal_has)": "Ga at 1.86 Å (4 O), Ga at 1.88 Å (4 O), Zn at 1.90 Å (3 O)", "from_the_defect_Å": 2.85, "in_the_perfect_film": "Ga at 1.83 Å (4 O), Ga at 1.86 Å (4 O), Zn at 2.02 Å (4 O)", "moved_from_there_Å": 0.36, "in_the_perfect_film_in_r²SCAN": {"C_Q_MHz": 5.29, "η": 0.59}, "C_Q_MHz": {"r²SCAN": 6.62, "LAK": 6.24, "HSE06": 6.8}, "η": {"r²SCAN": 0.28, "LAK": 0.3, "HSE06": 0.27}}, {"nucleus": "⁶⁷Zn of atom 55", "is": "the most changed metal within 4 Å", "neighbours": "O at 1.82, 1.88 and 1.94 Å; nearest metal Ga at 2.72 Å", "from_the_defect_Å": 3.38, "in_the_perfect_film": "O at 1.98, 1.98, 2.00 and 2.01 Å; nearest metal Ga at 2.79 Å", "moved_from_there_Å": 1.41, "in_the_perfect_film_in_r²SCAN": {"C_Q_MHz": 26.0, "η": 0.24}, "C_Q_MHz": {"r²SCAN": 50.9, "LAK": 51.5, "HSE06": 52.0}, "η": {"r²SCAN": 0.67, "LAK": 0.65, "HSE06": 0.73}}], "other_atoms_within_4_Å": {"columns": "the atom (and its neighbours), its distance from the defect in Å, C_Q in MHz in the perfect film in r²SCAN, the same here in r²SCAN, LAK and HSE06, and η here in r²SCAN", "rows": ["O 129 (In2Ga) 2.51 3.65 5.87 5.57 6.09 0.16", "Ga 25 (4 O) 2.54 -16.8 27.1 27.0 28.0 0.92", "O 142 (InGa2) 2.61 4.73 4.88 4.34 5.17 0.15", "In 3 (5 O, was 6 O) 2.63 -248 173 169 183 0.74", "Zn 57 (3 O, was 4 O) 2.65 -15.7 51.4 52.3 52.1 0.33", "O 118 (InGa2) 2.69 5.19 4.65 4.24 4.89 0.41", "O 143 (Ga2Zn) 3.39 5.94 5.97 5.55 6.12 0.35", "O 78 (In2Ga2) 3.42 2.52 2.15 2.11 2.18 0.90", "O 90 (Ga2Zn) 3.45 4.93 5.12 4.68 5.30 0.41", "Ga 18 (4 O) 3.52 -21.5 -21.8 -21.7 -22.9 0.27", "O 148 (InGaZn) 3.55 4.71 5.28 4.81 5.50 0.51", "O 84 (In3) 3.56 4.51 3.72 3.42 3.94 0.58", "O 169 (InGaZn) 3.73 5.37 5.60 5.13 5.85 0.55", "Ga 45 (4 O) 3.83 31.8 -24.8 -25.0 -26.2 1.00", "Ga 53 (4 O) 3.89 -15.0 -18.1 -18.1 -19.1 0.85"]}, "run_times": ["r²SCAN ground state, with core levels and field gradients, in VASP, 2 runs (170 to 171 atoms): 719 to 1,251 s each on 16 vCPUs (AMD EPYC).", "LAK ground state, with core levels and field gradients, in VASP (170 atoms): 1,062 s on 16 vCPUs (AMD EPYC).", "HSE06 ground state, with core levels and field gradients, in VASP (170 atoms): 3,676 s on 16 vCPUs (AMD EPYC)."]}